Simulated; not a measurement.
{"formula": "Rb2TcClF5", "space_group": "I4mm", "property": "refractive index and optical absorption", "method": {"name": "r²SCAN by independent particles, moved to HSE06's gap, without excitons, local fields, phonons or spin–orbit coupling", "program": "dft", "known_error": "We have no test on magnets, and in our tests on 54 other crystals with direct gaps over 1.2 eV, it missed the refractive index measured below the gap by 3% on average."}, "notes": ["In a magnet one shift for all transitions is crude, and those within an ion's own shell, which colour many such crystals, are missing.", "The onsets share the error of HSE06's gap. In our one test on a magnet of a 4d or 5d metal HSE06's gap was about 2 eV wider than the measured one, and in 44 magnetic insulators of 3d metals it missed by 0.7 eV on average.", "The remaining notes are on the crystal's structure and ground state.", "r²SCAN can choose the wrong magnetic order, or give one to a crystal that really has none."], "caution": "The crystal's structure or ground state is in some doubt; see the notes after the results.", "values": {"refractive_index_at_long_wavelengths": 1.57, "electronic_permittivity": 2.45, "refractive_index_at_589_nm": 1.58, "refractive_index_at_589_nm_by_polarisation": {"across c": 1.56, "along c": 1.63}, "birefringence_at_long_wavelengths": 0.069, "birefringence_at_589_nm": 0.077, "abbe_number": 48, "onset_of_direct_absorption_at_1_per_μm_eV": 4.3, "onset_above_band_gap_eV": 0.07, "onset_of_direct_absorption_at_10_per_μm_eV": 5.88, "direct_absorption_at_589_nm_per_μm": 0, "efficiency_of_an_ideal_solar_cell_0.5_μm_thick_by_direct_absorption_percent": 0.0}, "structure": {"cell": {"a": 6.525, "c": 8.378}, "sites": [["Rb", "4b", 0, 0.5, 0], ["Tc", "2a", 0, 0, 0.243], ["Cl", "2a", 0, 0, 0.9627], ["F", "2a", 0, 0, 0.474], ["F", "8c", 0.2106, 0.2106, 0.2453]], "relaxed_in": "r²SCAN", "starting_structure": "a calculated one from the Alexandria database"}, "ground_state": {"method": "r²SCAN", "program": "dft", "energy_above_hull_meV_per_atom": 40, "magnetic_order": "antiferromagnetic"}, "notes_on_the_results": {"notes": ["Every transition is moved up by 1.55 eV, which makes the least direct gap 4.25 eV, as in HSE06. The band gap in HSE06 is 4.23 eV, and without phonons nothing is absorbed between the two.", "The transition across r²SCAN's least direct gap is forbidden or nearly so: its Kane energy 2|p|²/m is under 0.01 eV. No transition at that point up to 3.0 eV higher has a mean Kane energy of 1 eV.", "The polarisations' onsets lie close together: their spread, from where one reaches 1 per μm to where all do, is 0.02 eV.", "Up to 11 eV, the mean ε₂, smoothed by 0.1 eV, has 7 peaks, of which the lowest in energy and the most prominent are 1.2 at 6.0 eV, 3.7 at 8.0 eV, 2.4 at 8.9 eV and 2.8 at 10.3 eV.", "The remaining notes are on the crystal's structure and ground state.", "Without a U, the gap in r²SCAN of a compound with moments on an open d shell can be several times too narrow."]}, "run_times": {"this_property": ["HSE06 single point with band energies (18 atoms, 32 k-points, bands at 1 k-point, spin-polarised): 23 s on 16 vCPUs (AMD EPYC).", "r²SCAN single point with independent-particle optics (18 atoms, 96 k-points, 48-point k-mesh for the optics, 154 bands, k·p interpolation between the k-points, spin-polarised): 2.7 min on 4 vCPUs (Intel Xeon).", "r²SCAN single point with independent-particle optics (18 atoms, 96 k-points, 1 k-point for the optics, 43 empty bands, spin-polarised): 87 s on 4 vCPUs (Intel Xeon).", "Together these used 23 vCPU-minutes."]}}